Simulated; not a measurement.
{"formula": "Zr3PdIn4", "space_group": "P4/mmm", "property": "relaxed structure and formation energy", "method": {"name": "r²SCAN", "program": "dft", "known_error": "On alloys and other crystals with few anions or none in our tests, it missed measured formation enthalpies by 0.05 eV per atom and volumes by 1.5% on average. Its competing phases and elements may have used any of our builds. Put on one zero, their energies agreed within 0.13 meV per atom in nine of ten, but about one magnetic run in fifty ended in another state."}, "notes": ["A learned potential took the relaxation's first steps, and DFT finished it. No distortion of lower symmetry was looked for, except any that an order of spins or orbitals brings, so the crystal may be unstable against one.", "The hull is built from a list of measured and predicted phases of these elements, in the same method. Most of those were relaxed by a learned potential and then loosely by DFT, which in a few left the potential's cell as it was.", "In our tests the cohesive energies of 22 transition metals missed by 0.4 eV per atom on average, and a compound carries its elements' errors in proportion.", "The states at the Fermi level are averaged over about 0.1 eV.", "A label such as Zr1 counts that element's sites, in the structure's order.", "The formation energy is relative to ω-Zr (lower in r²SCAN than its usual form), fcc Pd (ferromagnetic in r²SCAN, unlike the real metal; the moments lower that metal by about 10 meV per Pd atom) and tetragonal In.", "Our list of phases has no other structure of this formula, so none was compared."], "values": {"formation_energy_eV_per_atom": -0.477, "energy_above_hull_meV_per_atom": 41, "cohesive_energy_eV_per_atom": 4.32, "band_gap_eV": 0.0, "states_at_fermi_level_per_eV_per_atom": 0.45, "unenhanced_sommerfeld_coefficient_mJ_per_K2_per_mol_of_atoms": 1.05, "density_g_per_cm3": 8.37, "volume_Å3_per_atom": 20.82, "magnetic_order": "none", "dimensions_of_bonding": 3, "is_polar": false, "nearest_neighbours_Å": {"Pd–In": 2.82, "Zr–In": 3.1}, "neighbours": {"Zr1": "8 In at 3.14 Å and 4 Zr at 3.18 Å [cuboctahedron]", "Zr2": "8 In (4 at 3.10 and 4 at 3.15 Å) and 4 Zr at 3.18 Å [cuboctahedron]", "Pd": "8 In at 2.82 Å and 4 Pd at 3.18 Å [distorted cuboctahedron]", "In1": "8 Zr (4 at 3.14 and 4 at 3.15 Å) and 4 In at 3.18 Å [cuboctahedron]", "In2": "4 Pd at 2.82 Å, 4 Zr at 3.10 Å and 4 In at 3.18 Å"}, "shortest_distances_of_other_pairs_Å": {"Zr–Pd": 3.83}, "lowest_mixture_of_other_formulas": [{"formula": "Zr2In3", "space_group": "P4/m", "share_of_atoms": 0.625, "formation_energy_eV_per_atom": -0.42, "structure_is_from": "Alexandria"}, {"formula": "ZrPdIn", "space_group": "P-62c", "share_of_atoms": 0.375, "formation_energy_eV_per_atom": -0.683, "structure_is_from": "our own calculations"}], "energy_above_that_mixture_meV_per_atom": 41}, "structure": {"cell": {"a": 3.184, "c": 16.431}, "sites": [["Zr", "1a", 0, 0, 0], ["Zr", "2g", 0, 0, 0.2672], ["Pd", "1b", 0, 0, 0.5], ["In", "2h", 0.5, 0.5, 0.1332], ["In", "2h", 0.5, 0.5, 0.397]], "relaxed_in": "r²SCAN", "before_relaxation": {"source": "a calculated one from the Alexandria database", "space_group": "P4/mmm", "cell": {"a": 3.199, "c": 16.507}, "sites": [["Zr", "1a", 0, 0, 0], ["Zr", "2g", 0, 0, 0.2653], ["Pd", "1b", 0, 0, 0.5], ["In", "2h", 0.5, 0.5, 0.1325], ["In", "2h", 0.5, 0.5, 0.3956]]}}, "notes_on_the_results": {"notes": ["No lower state came from starting with parallel or opposed spins."]}, "run_times": {"relaxation_and_ground_state": ["The learned potential PET-MAD, first guess at the structure, which DFT may not use (8 atoms): 11 s on 4 vCPUs (AMD EPYC).", "r²SCAN single point, 10 runs: from 11 s (8 atoms, 256 k-points, light settings) to 33 s (16 atoms, 128 k-points, spin-polarised, light settings) on 4 vCPUs (AMD EPYC), summing to 3.3 min.", "r²SCAN single point (16 atoms, 128 k-points, spin-polarised, light settings): 13 s on 16 vCPUs (AMD EPYC).", "r²SCAN relaxation (8 atoms, 256 k-points, 5 steps): 20 s on 4 vCPUs (AMD EPYC).", "r²SCAN relaxation (8 atoms, 484 k-points, 5 steps): 13 s on 16 vCPUs (AMD EPYC).", "r²SCAN single point with band energies (8 atoms, 288 k-points, bands at 162 k-points): 10 s on 16 vCPUs (AMD EPYC).", "Together these used 25 vCPU-minutes."]}}